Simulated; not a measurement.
{"formula": "Tb3NS3", "space_group": "Pnma", "property": "band gap", "method": {"name": "HSE06, without phonons or spin–orbit coupling", "program": "our DFT code", "known_error": "In our tests on six semiconductors with 4f electrons in the core, HSE06's gap was narrower than the measured one, mostly an edge of absorption, by 0.35 eV on average and by up to 0.6."}, "notes": ["Real 4f levels can lie within the gap, and absorb light below it.", "The remaining notes are on the crystal's structure and ground state.", "Tb is calculated as trivalent, with its 4f electrons held in the core, so their moment and levels are left out. Its PAW file is pslibrary's, regenerated with an added f projector that was set by agreement with VASP."], "caution": "The crystal's structure or ground state is in some doubt; see the notes after the results.", "values": {"band_gap_eV": 2.22, "gap_type": "direct", "valence_top_at": "Γ", "conduction_bottom_at": "Γ", "least_direct_gap_eV": 2.22}, "structure": {"cell": {"a": 11.979, "b": 3.843, "c": 12.904}, "sites": [["Tb", "4c", 0.048, 0.25, 0.1434], ["Tb", "4c", 0.0668, 0.25, 0.6317], ["Tb", "4c", 0.2115, 0.25, 0.86], ["N", "4c", 0.0349, 0.25, 0.7982], ["S", "4c", 0.0931, 0.25, 0.4], ["S", "4c", 0.2759, 0.25, 0.1919], ["S", "4c", 0.3671, 0.25, 0.4908]], "relaxed_in": "r²SCAN", "starting_structure": "a calculated one from the Materials Project"}, "ground_state": {"method": "r²SCAN", "program": "our DFT code", "energy_above_hull_meV_per_atom": 3, "band_gap_eV": 1.71, "magnetic_order_without_4f_moments": "none"}, "notes_on_the_results": {"notes": ["The remaining notes are on the crystal's structure and ground state.", "Learned potentials relaxed some other structures of this formula and put them higher, and DFT didn't calculate them, so one may still be lower."]}, "run_times": {"this_property": ["Our DFT code, HSE06 single point with band energies (28 atoms, 24 k-points, bands at 5 k-points): 6.8 min on 32 vCPUs (AMD EPYC)."]}}